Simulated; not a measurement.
{"formula": "Rh2PdIn4", "space_group": "I4/mmm", "property": "optical response and colour of a metal", "method": {"name": "r²SCAN", "program": "dft", "known_error": "In our tests on 21 metals, its reflectance near 633 nm missed the measured one by 4 percentage points in the median, but by 19 to 28 in copper, TiN and AuAl₂, and in an earlier test by 38 in VN."}, "notes": ["The spectrum is that of independent particles, without local fields or spin–orbit coupling. The free electrons' damping isn't calculated, but taken as 0.1 eV. The transitions between bands are smeared by 0.1 eV, and their lifetimes, which would smooth peaks and dips, are left out.", "A reflectance is a flat surface's at normal incidence, and the colour is that of its mirror reflection in daylight. They and ε are means over polarisations. The film is free-standing and has that mean ε, and the sunlight is AM1.5G. The sphere is far smaller than the wavelength, and a value for a range is a mean over photon energy.", "The lowest plasmon is taken as the first energy at which ε₁ rises through zero with an ε₂ under 2, or under 5 if that zero is sharp. The strongest peak of energy loss can lie far higher. Over 8 eV ε₁ often grazes zero, so the plasmon can be many eV wide, and another zero could have counted. Its energy hasn't been tested against measurement."], "values": {"unscreened_plasma_energy_of_free_electrons_eV": 5.54, "least_unscreened_plasma_energy_over_polarisations_eV": 4.44, "polarisation_of_plasmon_and_onset": "across c", "lowest_plasmon_eV": 11.77, "interband_onset_eV": null, "reflectance_percent": {"450 nm": 42, "550 nm": 43, "633 nm": 43, "650 nm": 45}, "permittivity_at_633_nm": {"ε1": 1.0, "ε2": 8.2}, "interband_ε2": {"0.5 eV": 47, "0.75 eV": 29, "1 eV": 16, "1.25 eV": 8.6, "1.5 eV": 6.8, "2 eV": 8.3, "3 eV": 10, "5 eV": 8.9}, "colour_CIELAB": {"L*": 72, "a*": -1, "b*": 1, "C*": 1}, "sunlight_absorbed_by_an_opaque_piece_percent": 40, "daylight_through_a_10_nm_film_percent": 38, "width_of_hyperbolic_range_eV": 0.0, "absorption_of_a_small_sphere_in_water_um2_per_um3": {"400 to 700 nm": 23, "700 to 1350 nm": 8.2}, "mean_interband_ε2_from_800_to_2500_nm": 19}, "structure": {"cell": {"a": 6.482, "c": 6.246}, "sites": [["Rh", "4c", 0, 0.5, 0], ["Pd", "2a", 0, 0, 0], ["In", "8f", 0.25, 0.25, 0.25]], "relaxed_in": "r²SCAN", "starting_structure": "a calculated one from the Alexandria database"}, "ground_state": {"method": "r²SCAN", "program": "dft", "energy_above_hull_meV_per_atom": 48, "magnetic_order": "none"}, "notes_on_the_results": {"notes": ["The free electrons' plasma energy is 5.54 eV (6.0 across c and 4.4 along c). The plasmon is given for light polarised across c, where the crystal conducts best. That polarisation's ε₁ first rises through zero at 2.80 eV, but with an ε₂ of 8.7 that is too damped to count as a plasmon. The lowest zero that is sharp, or has little loss, is the plasmon at 11.77 eV.", "Up to 8 eV, the mean ε₂ of the transitions between bands has local peaks of 12 at 2.4 eV, 9.8 at 4.7 eV and 9.6 at 5.8 eV. For light polarised across c, the ε₂ of the transitions between bands is already over 1 at 0.3 eV, the lowest energy that is looked at, so no onset is given. A clear window, in which it stays under 1 just above the plasmon, is looked for only where the plasmon lies under 5 eV.", "At 633 nm, by axis, ε is −2.8 + 7.8i across c and 8.8 + 9.2i along c. Depending on the polarisation, it reflects 48% across c and 35% along c, a contrast of 12 points by the unrounded values.", "Between 0.5 and 5 eV, a small sphere of it in water absorbs with its most prominent peak at 3.72 eV, where its cross-section for each volume is 42 μm² per μm³ and ε is −0.84 + 7.0i for the polarisation that absorbs most. By 5 eV that cross-section has risen further, to 51. The sphere's plasmon needs ε₁ near −3.5 and a small ε₂.", "From 1.56 eV to 2.79 eV, ε₁ is negative for one polarisation and positive for another, and that is the widest of several such stretches. But to count as hyperbolic it has to be larger in size than ε₂ in both, and no such range is 0.05 eV wide. Within that stretch it comes nearest at 1.81 eV, where ε is −5.5 + 7.0i across c and 5.8 + 7.2i along c."]}, "run_times": {"this_property": ["r²SCAN single point with independent-particle optics (7 atoms, 8×8×8 k-mesh, 108 bands, k·p interpolation between the k-points): 89 s on 4 vCPUs (AMD EPYC)."]}}